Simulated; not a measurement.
{"formula": "ZnInSn", "space_group": "P-1", "property": "Mössbauer parameters", "of": {"nucleus": "119Sn"}, "method": {"name": "r²SCAN", "program": "dft", "known_error": "In our tests its isomer shifts missed 27 measured ones by 0.12 mm/s on average, and its splittings were typically a quarter off, and too large for tin(II)."}, "notes": ["The parameters are for atoms at rest. Velocities are for the γ ray of 23.87 keV. The splitting has the sign of eQVzz, for the excited level's tabulated quadrupole moment Q of −132 mb (Stone, IAEA, INDC(NDS)-0833, 2021).", "The isomer shift is against CaSnO₃ or SnO₂, from the density at the nucleus by a straight line that is fitted to the measured shifts of 27 sites. How well it ranks similar crystals hasn't been tested.", "Spin–orbit coupling is left out, which can move the gradients at and beside In and Sn. In our tests it moved some heavy elements' by next to nothing, and Bi's in Bi₂Se₃ by over half.", "The remaining notes are on the crystal's structure and ground state.", "The crystal's structure is within 0.1 Å of space group C2/m.", "r²SCAN puts grey tin, the reference for Sn, about 0.1 eV per atom too far below white tin, the metal (against the real difference in Mehl et al., arXiv:2010.07168). So a metal's formation energy can be about 0.1 eV too high for each Sn atom, as our fit to measured intermetallics also finds, with a wide scatter. That changes its energy above the hull only where elemental Sn is a competing phase."], "values": {"sites": {"Sn": {"isomer_shift_mm_per_s": 2.77, "quadrupole_splitting_mm_per_s": 0.15, "Vzz_1e21_V_per_m2": -1.81, "asymmetry": 0.38, "Vzz_axis": "towards a neighbouring Zn"}}}, "structure": {"cell": {"a": 4.168, "b": 5.587, "c": 6.587, "alpha": 73.06, "beta": 71.44, "gamma": 89.75}, "sites": [["Zn", "2i", 0.2237, 0.3526, 0.0551], ["In", "2i", 0.4445, 0.7177, 0.6088], ["Sn", "2i", 0.147, 0.8242, 0.2026]], "relaxed_in": "r²SCAN", "starting_structure": "a calculated one from the Alexandria database"}, "ground_state": {"method": "r²SCAN", "program": "dft", "energy_above_hull_meV_per_atom": 108, "magnetic_order": "none"}, "notes_on_the_results": {"notes": ["At Sn, a coarser mesh of k-points changes the quadrupole splitting by 0.03 mm/s.", "By Löwdin's projections, Sn's valence shell holds 1.69 s and 2.60 p electrons, of which the p orbital along the axis of Vzz holds 0.89 electrons, and the two across it 0.85 each on average. These counts move charge from anions to cations, so they compare only between sites with like neighbours, and to about 0.03 electron. In our tests an imbalance of under 0.2 electron followed the gradient poorly. In a few test crystals an s electron was worth about +3.6 mm/s of shift, and a p electron −0.4."]}, "run_times": {"this_property": ["r²SCAN single point with electric field gradients, 2 runs (6 atoms): 23 s (1,404 k-points) and 43 s (3,036 k-points) on 16 vCPUs (AMD EPYC).", "r²SCAN single point (6 atoms, 672 k-points): 24 s on 16 vCPUs (AMD EPYC).", "Together these used 24 vCPU-minutes."]}}